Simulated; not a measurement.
{"formula": "SrAg3Ni4O12", "space_group": "Im-3", "property": "Bader charges", "method": {"name": "r²SCAN+U (U = 2.4 eV on Ni), with Bader's analysis of the density", "program": "our DFT code", "known_error": "In our tests on over 100 crystals, our DFT code's and VASP's mean charges of an element differed by 0.01 e in the median, and by about 0.3 e at most, in perchlorates, where our DFT code's match a calculation with all the electrons."}, "notes": ["A Bader charge is not an oxidation state: in a salt it's usually smaller, and in an alloy it also counts how the atoms share the space.", "Our own script averages the atoms' charges, and gives any maximum of the density on a bond between two like atoms of a non-metal or metalloid to those atoms.", "Electrons between the atoms, as in an electride, count as an atom's unless the density has a maximum there.", "The remaining notes are on the crystal's structure and ground state.", "r²SCAN+U can choose the wrong magnetic order, or give one to a crystal that really has none."], "caution": "The crystal's structure or ground state is in some doubt; see the notes after the results.", "structure": {"cell": {"a": 7.407}, "sites": [["Ag", "6b", 0, 0.5, 0.5], ["Sr", "2a", 0, 0, 0], ["Ni", "8c", 0.25, 0.25, 0.25], ["O", "24g", 0, 0.1856, 0.3025]], "relaxed_in": "r²SCAN+U (U = 2.4 eV on Ni)", "starting_structure": "a calculated one from the Open Quantum Materials Database"}, "values": {"mean_charges_e": {"Ag": 1.28, "Sr": 1.62, "Ni": 1.49, "O": -0.95}, "mean_basin_volumes_Å3": {"Ag": 12.5, "Sr": 13.7, "Ni": 7.3, "O": 10.2}}, "ground_state": {"method": "r²SCAN+U", "program": "our DFT code", "energy_above_hull_meV_per_atom": 54, "magnetic_order": "ferromagnetic"}, "notes_on_the_results": {"notes": ["The remaining notes are on the crystal's structure and ground state.", "The crystal comes out as a metal with its U, which suits insulators: a U favours moments, and an order of charges or orbitals that would open a gap can be missed."]}, "run_times": {"this_property": ["Our DFT code, r²SCAN+U single point with Bader charges (20 atoms, 8×8×8 k-mesh, spin-polarised): 48 s on 16 vCPUs (Intel Xeon)."]}}